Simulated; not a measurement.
{"formula": "Hf2TiRu3", "space_group": "P4/mmm", "property": "plasma frequency and Fermi velocity", "method": {"name": "r²SCAN", "program": "The DFT code and BoltzTraP2 26.3.1", "known_error": "In our tests on 28 metals, its plasma frequencies missed the measured ones by 13% in the median and were mostly too high, most of all in the magnets Fe and FeSn, at 1.7 and 2.6 times the measured."}, "notes": ["BoltzTraP2 interpolated the bands from 510 irreducible k-points. The sums over the Fermi surface are at 300 K, without spin–orbit coupling. The plasma frequency is Drude's, unscreened. All electrons are taken to have one mean free path λ, which isn't calculated. Correlations that make electrons heavier are left out."], "values": {"plasma_frequency_eV": 4.25, "rms_fermi_velocity_1e5_m_per_s": 7.53, "resistivity_times_mean_free_path_1e-16_ohm_m2": 20.8, "lowest_plasma_frequency_eV": 4.21, "highest_plasma_frequency_eV": 4.34, "resistivity_times_mean_free_path_along_best_axis_1e-16_ohm_m2": 19.6, "resistivity_times_mean_free_path_along_worst_axis_1e-16_ohm_m2": 21.5}, "structure": {"cell": {"a": 3.179, "c": 9.536}, "sites": [["Hf", "2g", 0, 0, 0.329], ["Ti", "1a", 0, 0, 0], ["Ru", "1d", 0.5, 0.5, 0.5], ["Ru", "2h", 0.5, 0.5, 0.1575]], "relaxed_in": "r²SCAN", "starting_structure": "a calculated one from the Alexandria database"}, "ground_state": {"method": "r²SCAN", "program": "dft", "energy_above_hull_meV_per_atom": 26, "magnetic_order": "none"}, "notes_on_the_results": {"notes": ["The plasma frequency is 4.21 eV in the ab plane and 4.34 along c, with a root mean square of 4.25. On their own k-mesh, these sums have 0.20 states per eV and atom at the Fermi level.", "The resistivity times λ is 21.5 × 10⁻¹⁶ Ω m² in the ab plane and 19.6 along c, with a harmonic mean of 20.8."]}, "run_times": {"this_property": ["r²SCAN single point with band energies, 4 runs (6 atoms, 432 k-points): from 14 s (bands at 84 k-points) to 34 s (bands at 320 k-points) on 4 vCPUs (AMD EPYC), summing to 1.7 min.", "r²SCAN single point with band energies (6 atoms, 432 k-points, bands at 510 k-points): 9 s on 16 vCPUs (AMD EPYC).", "BoltzTraP2, band interpolation and Boltzmann transport, 3 runs (6 atoms, 8 bands): from 8 s (84 irreducible k-points) to 12 s (510 irreducible k-points) on 4 vCPUs (AMD EPYC), summing to 29 s.", "Together these used 11 vCPU-minutes."]}}